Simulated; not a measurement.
{"formula": "CuMnCl6", "space_group": "C2/m", "property": "refractive index and optical absorption", "method": {"name": "r²SCAN+U+rVV10 by independent particles, moved to HSE06's gap, without excitons, local fields, phonons or spin–orbit coupling", "program": "dft", "known_error": "We have no test on magnets, and in our tests on 54 other crystals with direct gaps over 1.2 eV, it missed the refractive index measured below the gap by 3% on average."}, "notes": ["HSE06 can hold up moments and open a false gap in a compound that is really a metal, as many with one d electron or a mixed valence are.", "The onsets share the error of HSE06's gap. In our tests on 44 magnetic insulators of 3d metals, HSE06 missed the measured gap, mostly an edge of absorption, by 0.7 eV on average, and was usually too wide.", "Coordinates of k are in the reciprocal axes of the conventional cell.", "The remaining notes are on the crystal's structure and ground state.", "r²SCAN binds monovalent Cu in halides too weakly against divalent Cu and the metal, by 0.3 to 0.5 eV for each Cu atom in our tests against measurement. So it makes the real CuCl, CuBr and CuI unstable, and halides with less Cu too stable.", "r²SCAN+U+rVV10 can choose the wrong magnetic order, or give one to a crystal that really has none."], "caution": "Some of these results are doubtful; see the notes after them.", "values": {"refractive_index_at_long_wavelengths": 2.19, "electronic_permittivity": 4.81, "refractive_index_at_589_nm": 2.53, "refractive_index_at_589_nm_by_polarisation": {"at 15° from a": 2.34, "along b": 2.37, "at 23° from c": 2.83}, "birefringence_at_long_wavelengths": 0.246, "birefringence_at_589_nm": 0.489, "abbe_number": null, "onset_of_direct_absorption_at_1_per_μm_eV": 1.81, "onset_above_band_gap_eV": 0.16, "onset_of_direct_absorption_at_10_per_μm_eV": 2.58, "direct_absorption_at_589_nm_per_μm": 2.0, "efficiency_of_an_ideal_solar_cell_0.5_μm_thick_by_direct_absorption_percent": 22.9}, "structure": {"cell": {"a": 6.117, "b": 10.325, "c": 5.925, "beta": 98.59}, "sites": [["Cu", "2a", 0, 0, 0], ["Mn", "2c", 0, 0, 0.5], ["Cl", "4i", 0.3254, 0, 0.7411], ["Cl", "8j", 0.1307, 0.1524, 0.2695]], "relaxed_in": "r²SCAN+U+rVV10 (U = 1.7 eV on Mn)", "starting_structure": "a calculated one from the Alexandria database"}, "ground_state": {"method": "r²SCAN+U+rVV10", "program": "dft", "energy_above_hull_meV_per_atom": 68, "magnetic_order": "ferrimagnetic", "kind_of_order_is_decided_in_this_method": false}, "notes_on_the_results": {"notes": ["Every transition is moved up by 1.33 eV, which makes the least direct gap 1.79 eV, as in HSE06. The band gap in HSE06 is 1.65 eV, and without phonons nothing is absorbed between the two.", "The transition across r²SCAN+U+rVV10's least direct gap, at a point near k = (0, 0.59, 0.5), is forbidden or nearly so: its Kane energy 2|p|²/m is under 0.01 eV. The first transition at that point whose mean Kane energy is 1 eV or more lies 2.87 eV higher.", "The polarisations' onsets lie close together: their spread, from where one reaches 1 per μm to where all do, is 0.05 eV.", "Up to 9 eV, the mean ε₂, smoothed by 0.1 eV, has peaks of 5.0 at 3.2 eV, 4.4 at 4.7 eV, 1.9 at 6.5 eV and 1.3 at 7.9 eV.", "Light of 589 nm lies above the direct gap, so the index there is the real part of a complex one, which we haven't tested and which can change fast with the wavelength. The mean index rises by 0.1409 from 656 to 486 nm, for an Abbe number of 10.9, which doesn't count, since the crystal absorbs at or near those wavelengths.", "Sunlight (AM1.5G) offers 24.1 mA/cm² above the band gap of 1.65 eV, of which a film 500 nm thick on a mirror, with no reflection at its front, absorbs 18.5 by direct transitions. With only the radiative loss of a perfect absorber with that gap, a film's efficiency would be 22.9%. That is as uncertain as the absorption near the edge.", "The shift exceeds the gap that it corrects, so the strength of the absorption near the edge is uncertain. Where that absorption is strong, the index is uncertain too, even at long wavelengths. In a magnet one shift for all transitions is crude, and those within an ion's own shell, which colour many such crystals, are missing. Local fields would lower the index and the absorption most for light polarised perpendicular to its chains.", "The remaining notes are on the crystal's structure and ground state.", "The magnetic order is undecided, since the lowest states are too close to rank with confidence.", "The crystal has moments on Cu, which has no U, and in our tests on such compounds the gap in r²SCAN+U+rVV10 was typically a third of HSE06's."]}, "run_times": {"this_property": ["HSE06 single point with band energies (8 atoms, 36 k-points, bands at 8 k-points, spin-polarised): 23 s on 16 vCPUs (Intel Xeon).", "r²SCAN+U+rVV10 single point with independent-particle optics (8 atoms, 240 k-points, 79 bands, k·p interpolation between the k-points, spin-polarised): 18 s on 16 vCPUs (AMD EPYC).", "r²SCAN+U+rVV10 single point with independent-particle optics (8 atoms, 240 k-points, 1 k-point for the optics, 16 empty bands, spin-polarised): 24 s on 16 vCPUs (Intel Xeon).", "Together these used 17 vCPU-minutes."]}}